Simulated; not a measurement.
{"formula": "Ta2C", "space_group": "P-3m1", "property": "electric field gradients and quadrupole couplings", "method": {"name": "r²SCAN", "program": "dft", "known_error": "In our tests on 74 crystals, 83 quadrupole couplings of various elements lay typically 10% from the measured ones, and within 25% four times in five, though small ones can be far off."}, "notes": ["The gradients are for atoms at rest. Vzz is the tensor's principal value of largest size. A coupling is the size of eQVzz/h, for the isotope's tabulated quadrupole moment Q (Stone, IAEA, INDC(NDS)-0833, 2021).", "Spin–orbit coupling is left out, which can move the gradients at and beside Ta. In our tests it moved some heavy elements' by next to nothing, and Bi's in Bi₂Se₃ by over half."], "caution": "Some of these results are doubtful; see the notes after them.", "structure": {"cell": {"a": 3.11, "c": 4.943}, "sites": [["Ta", "2d", "1/3", "2/3", 0.2534], ["C", "1a", 0, 0, 0]], "relaxed_in": "r²SCAN", "starting_structure": "a measured one from the Crystallography Open Database"}, "values": {"sites": {"Ta": {"Vzz_1e21_V_per_m2": -8.43, "asymmetry": 0.0, "Vzz_axis": "along c", "isotope": "181Ta", "quadrupole_coupling_size_MHz": 646, "highest_NQR_line_MHz": 138}, "C": {"Vzz_1e21_V_per_m2": 0.01}}}, "ground_state": {"method": "r²SCAN", "program": "dft", "energy_above_hull_meV_per_atom": 0, "magnetic_order": "none"}, "notes_on_the_results": {"notes": ["By Löwdin's projections, Ta's d orbitals hold 3.88 electrons, and dxy + dx²−y² − (dxz + dyz)/2 − dz² is −0.06, with z along the axis of Vzz. These counts move charge from anions to cations, so they compare only between sites with like neighbours, and to about 0.03 electron. A positive imbalance makes Vzz more positive, but uneven p orbitals, which aren't counted, often outweigh it.", "At C, a coarser mesh of k-points may change the gradient by up to a quarter, or by 0.04 × 10²¹ V/m² where it is small.", "At C the asymmetry comes out as 0.00. Only Vzz is given as a value, and it shows only that the gradient is near zero, since in a metal so small a one may be mostly the k-mesh's noise.", "The remaining notes are on the crystal's structure and ground state.", "Learned potentials relaxed some other structures of this formula and put them higher, and DFT didn't calculate them, so one may still be lower."]}, "run_times": {"this_property": ["r²SCAN single point with electric field gradients (3 atoms, 29,808 k-points): 12 s on 16 vCPUs (Intel Xeon).", "r²SCAN single point with electric field gradients (3 atoms, 11,475 k-points): 15 s on 4 vCPUs (Intel Xeon).", "r²SCAN single point (3 atoms, 6,174 k-points): 16 s on 4 vCPUs (Intel Xeon).", "Together these used 5.3 vCPU-minutes."]}}